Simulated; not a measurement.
{"formula": "Ag4Au4In", "space_group": "I4/mmm", "property": "electric field gradients and quadrupole couplings", "method": {"name": "r²SCAN", "program": "dft", "known_error": "These runs use's own PAW data, which differ from the ground state's."}, "notes": ["The gradients are for atoms at rest. Vzz is the tensor's principal value of largest size. A coupling is the size of eQVzz/h, for the isotope's tabulated quadrupole moment Q (Stone, IAEA, INDC(NDS)-0833, 2021).", "Spin–orbit coupling is left out, which can move the gradients at and beside Au and In. In our tests it moved some heavy elements' by next to nothing, and Bi's in Bi₂Se₃ by over half."], "caution": "Some of these results are doubtful; see the notes after them.", "values": {"sites": {"Ag": {"Vzz_1e21_V_per_m2": 2.77, "asymmetry": 0.32}, "Au": {"Vzz_1e21_V_per_m2": -3.33, "asymmetry": 0.77, "Vzz_axis": "at right angles to c", "isotope": "197Au", "quadrupole_coupling_size_MHz": 44.0, "highest_NQR_line_MHz": 24.1}, "In": {"Vzz_1e21_V_per_m2": -1.21, "asymmetry": 0.0, "isotope": "115In", "quadrupole_coupling_size_MHz": 22.6, "highest_NQR_line_MHz": 3.76}}}, "structure": {"cell": {"a": 8.843, "c": 4.104}, "sites": [["Ag", "8i", 0.3363, 0, 0], ["Au", "8h", 0.3319, 0.3319, 0], ["In", "2a", 0, 0, 0]], "relaxed_in": "r²SCAN", "starting_structure": "a calculated one from the Alexandria database"}, "ground_state": {"method": "r²SCAN", "program": "dft", "energy_above_hull_meV_per_atom": 20, "magnetic_order": "none"}, "notes_on_the_results": {"notes": ["By Löwdin's projections in the DFT code, Au's d orbitals hold 9.76 electrons, and dxy + dx²−y² − (dxz + dyz)/2 − dz² is −0.03, with z along the axis of Vzz. These counts move charge from anions to cations, so they compare only between sites with like neighbours, and to about 0.03 electron. A positive imbalance makes Vzz more positive, but uneven p orbitals, which aren't counted, often outweigh it.", "The gradient at Au is less sure than the known error says. Those of linear gold(I) were 11 to 38% too small, and those of square-planar gold(III) up to 1.9 mm/s off, most of all where the measured one is near zero.", "At Ag and In, a coarser mesh of k-points may change the gradient by up to a quarter, or by 0.04 × 10²¹ V/m² where it is small."]}, "run_times": {"this_property": ["r²SCAN single point with electric field gradients (9 atoms, 2,560 k-points): 1.9 min on 4 vCPUs (Intel Xeon).", "r²SCAN single point with electric field gradients on a coarser k-mesh as a check (9 atoms, 1,296 k-points): 22 s on 4 vCPUs (Intel Xeon).", "r²SCAN single point (9 atoms, 648 k-points): 31 s on 4 vCPUs (AMD EPYC).", "Together these used 11 vCPU-minutes."]}}